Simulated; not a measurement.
{"property": "binding of a point defect to a dislocation", "host": "ZnSe", "host_structure": "zinc-blende", "dislocation": "30° Shockley partial", "burgers_vector": "1/6⟨112⟩, 2.31 Å long", "line": "⟨110⟩", "glide_plane": "{111}", "core": "Zn core", "form": "glide set, unreconstructed", "defect": "Cu in place of Zn", "series": ["Substitutes for Zn, and its vacancy, at the 30° Shockley partial (Zn core) in ZnSe, by defect", "Cu in place of Zn at the dislocations of ZnSe, by dislocation"], "definition": "The defect's energy in the perfect crystal less that at its best place found at the core, each over the same cell without it, so that a positive value means attraction. The defect is defined by the atoms added and removed, and may take any shape. The main value has the Fermi level at the middle of each method's own gap, and on each side the charge that HSE06 makes stable there, among those found. The cores' own bands keep their filling.", "cell": "A periodic cell of 576 atoms, 16.0 Å long along the line, has two straight dislocations of opposite sign, joined by a ribbon of intrinsic stacking fault. Each lies 19 Å from the nearest other, and the cell was strained to cancel its mean stress, except along the line. The two cores are chemically unlike, and can carry opposite charges, which shifts each one's electrostatic potential. One dislocation takes the defect.", "method": "Plane-wave PAW DFT in our DFT code, at 0 K, with no vibrations or spin–orbit coupling. Every run has a cutoff of 330 eV (the middle of its fade, and below the program's default for many elements), with our DFT code's larger frozen core for Se, and Gaussian smearing of 0.01 eV. r²SCAN relaxed the structures, at its own lattice. The values in HSE06 and a dielectric-dependent r²SCAN hybrid (15.6% exact exchange, which is 1/ε∞ in r²SCAN) are single points on those. Each supercell's energy follows our DFT code's search for lower electronic states, magnetic ones included. The reference is a perfect supercell of 576 atoms with the same length along the line. Forces are under 0.02 eV/Å, at the k-point (¼, ¼, ¼). Charged cells have Kumagai and Oba's correction, with r²SCAN's static permittivity (a mean of 9.5), and the two cells are aligned by the potential at the atoms farthest from the cores. A charge counts only where our own test finds its carriers bound to the defect, and not spread through the cell or along a core. A carrier that only a hybrid's own relaxation would trap is missed.", "search": "At the core the learned potential PET-MAD made 56 relaxations, from unlike sites and from random leaps. At each charge of the main search another learned potential relaxed 34 starts. DFT relaxed 11 structures: the lowest of those and some sites picked for their strain or bonding, and at other charges its own lowest, and some for their likeness to the crystal's best. The perfect crystal was searched likewise, with 7 in DFT.", "known_errors": "This kind of calculation missed its small check against measurements. In Si, r²SCAN binds neutral O 44% and neutral B 90% more strongly than measured, and neutral Au 53% more weakly, though measurements average over sites. A weaker check of sites, mostly against images of nitride alloys, passed with 9 of 10: in eight cases in GaN, AlN and diamond (four from one experiment) r²SCAN puts the solute on the observed side of the core, as its size alone would, and in GaN it picks the dislocation that gathers more Al, but not the one that gathers more Mg. Binding energies in other hosts, and the charge levels, are unchecked. In 15 repeats, a cell with 1.8 times the atoms changed r²SCAN's binding by 0.025 eV (3%) on average, and by up to 0.08 eV (20%) for a charged dopant in GaAs. In 5, a longer line changed it by 0.016 eV (1%) on average. In 29 random cases, two searches from different seeds, one twice as wide and neither with exchanges of atoms, gave main values within 0.05 eV in 25. For a vacancy and an interstitial in SiC they differed by 0.6 and 0.7 eV (19 and 66%). In 6 cases the energy at some charge differed by over 0.1 eV, so the other charges and the levels are less sure. On 67 bindings in 14 semiconductors, r²SCAN in VASP differed by 0.024 eV (2%) on average, and at most by 0.18 eV (43%), for Cu in InP. That leaves out five in which VASP ended in another spin state, and those in which it gave no value. In 58 tests of r²SCAN, PBEsol and RPBE on small cells, these settings gave forces within 0.5% of those at 600 eV with the default cores.", "doubts": ["A charged defect's binding here includes the electrostatic potential of a charged line, which depends on the distance to the other core, and in a real crystal on its screening."], "charge": {"at_the_core": -1, "in_the_perfect_crystal": -1}, "binding_energy_eV": {"r²SCAN": 0.85, "HSE06": 0.91, "dielectric-dependent r²SCAN hybrid": 0.92}, "agreement": "All find attraction. They span 0.07 eV, or 8% of their mean size.", "by_charge": {"+3": {"r²SCAN at the core": "not calculated", "r²SCAN in the perfect crystal": "leaves holes in a band"}, "+1": {"r²SCAN at the core": "leaves holes in a band", "r²SCAN in the perfect crystal": "4 Se at 2.40–2.42 Å, 2.0 μB"}, "0": {"r²SCAN at the core": "leaves holes in a band", "r²SCAN in the perfect crystal": "4 Se at 2.41 Å, 1.0 μB"}, "−1": {"r²SCAN at the core": "3 Se at 2.32–2.33 Å, 0.0 μB", "r²SCAN in the perfect crystal": "4 Se at 2.41 Å, 0.0 μB", "binding_eV": {"r²SCAN": 0.85, "HSE06": 0.91}}}, "charge_levels": {"about": "Transitions between the charges that count, in eV above the perfect crystal's valence edge, so with no shallow, hydrogen-like ones. HSE06 has only the charges that r²SCAN makes stable in or near its gap, at the core or in the crystal. The core's are given only within the window in which the clean core stays neutral, as judged by the clean array's bands and by opening or forming a bond to trap two carriers, with like trials of one.", "r²SCAN": {"crystal's_gap": 1.88, "in_the_perfect_crystal": {"0/−1": 0.48}, "window": [0.57, 1.56], "at_the_core": "none found", "binding_eV_with_the_Fermi_level_at_the_window's_ends": [0.85, 0.85]}, "HSE06": {"crystal's_gap": 2.42, "in_the_perfect_crystal": {"0/−1": 0.64}, "window": [0.62, 2.0], "at_the_core": "none found", "binding_eV_with_the_Fermi_level_at_the_window's_ends": [0.89, 0.91]}}, "by_place": {"about": "r²SCAN's binding at each unlike place that it relaxed, with the charge −1 there and in the perfect crystal.", "columns": ["x from the core's middle (Å)", "y", "the clean site's volume (% over the crystal's)", "nearest atoms", "binding (eV)"], "rows": [[0.0, 0.2, 14.5, "3 Se at 2.32–2.33 Å", 0.85], [-3.1, -0.1, -1.0, "4 Se at 2.41–2.44 Å", 0.51], [-1.2, 3.3, -2.3, "4 Se at 2.37–2.42 Å", 0.41], [-9.8, -9.9, 0.0, "4 Se at 2.41 Å", 0.01, "between the dislocations"]]}, "structures_in_r²SCAN": {"about": "Of the main states. Atoms are given in Å from the guest, with z along the line, and at the core y normal to {111}. The crystal's nearest neighbours are 2.45 Å apart. A Löwdin charge depends on its basis, and suits only a comparison of the two places.", "clean_core": {"period_ang": 4.01, "in_8.01_ang_of_line": {"rings_of_3_4_5_or_7_atoms": {}, "atoms_without_their_four_usual_neighbours": {"Zn bonded to 3 Se": 2}}, "shortest_and_longest_bonds_ang": {"Zn–Se": [2.36, 2.52]}, "least_and_greatest_bond_angle_deg": [94, 125]}, "at_the_core": {"ang_from_the_core's_middle": 0.2, "side": "level with its middle", "clean_site's_Voronoi_volume_percent_over_the_crystal's": 14.5, "clean_site's_neighbours": {"Se": 3}, "electron's_potential_energy_at_the_clean_site_over_the_far_atoms'_eV": -0.92, "nearest_atoms": "3 Se at 2.32–2.33 Å", "ang_off_its_site": 0.01, "host_atoms_that_moved_over_0.3_bonds": 0, "Lowdin_charge_e": 0.58, "moment_added_to_the_cell_muB": 0.0, "charge_correction_eV": 0.08, "atoms": ["Cu 0.00 0.00 0.00", "Se -1.99 -1.06 0.56", "Se 1.97 -1.08 -0.59", "Se 0.01 2.33 0.04", "Zn 3.17 -0.23 1.40", "Zn -3.19 -0.22 -1.42", "Zn -1.17 3.15 -1.89", "Zn 2.28 3.12 -0.20", "Zn -1.17 3.15 2.00", "Zn -0.02 0.00 3.91", "Zn 0.01 0.00 -3.92", "Zn -1.80 -3.50 0.77", "Zn 1.82 -3.52 -0.84", "Zn -3.25 -0.22 2.46", "Zn 3.24 -0.23 -2.48", "Se 2.02 -1.09 3.44", "Se -2.04 -1.07 -3.46", "Se -3.40 2.21 -1.74", "Se 3.39 2.20 1.76"]}, "in_the_perfect_crystal": {"nearest_atoms": "4 Se at 2.41 Å", "ang_off_its_site": 0.0, "host_atoms_that_moved_over_0.3_bonds": 0, "Lowdin_charge_e": 0.65, "moment_added_to_the_cell_muB": 0.0, "charge_correction_eV": 0.08, "atoms": ["Cu 0.00 0.00 0.00", "Se -2.27 -0.80 0.00", "Se 0.00 2.41 0.00", "Se 1.14 -0.80 -1.96", "Se 1.14 -0.80 1.97", "Zn -3.44 -0.02 -1.96", "Zn -1.13 3.25 -1.96", "Zn -3.44 -0.02 1.96", "Zn 0.03 -0.02 -3.96", "Zn -2.31 -3.22 0.00", "Zn -1.13 3.25 1.96", "Zn 2.26 3.26 0.00", "Zn 1.16 -3.22 -2.01", "Zn 0.03 -0.02 3.97", "Zn 3.42 -0.02 -2.01", "Zn 1.16 -3.22 2.01", "Zn 3.42 -0.02 2.01"]}}, "run_times": ["r²SCAN relaxation of the host alone in the dipole's cell, with a search for lower electronic states, in our DFT code (576 atoms): 45 s on one H100.", "a search of a defect's sites and shapes, with the learned potential PET-MAD, 2 runs (576 atoms): 188 to 216 s each on 16 vCPUs (AMD EPYC).", "r²SCAN relaxation of the defect in the dipole's cell, with a search for lower electronic states, in our DFT code, 11 runs (576 atoms): 56 to 500 s each on one H100.", "relaxations with a learned potential, and not DFT, 7 runs (576 atoms): 2 to 5 s each on one shared H100.", "HSE06 single point of the defect in the dipole's cell, with a search for lower electronic states, in our DFT code, 2 runs (576 atoms): 129 s each on one H100.", "HSE06 single point of the host alone in the dipole's cell, with a search for lower electronic states, in our DFT code (576 atoms): 102 s on one H100.", "r²SCAN relaxation of carriers that the clean core traps, in the dipole's cell, with a search for lower electronic states, in our DFT code, 6 runs (576 atoms): 46 to 294 s each on one H100.", "r²SCAN relaxation of the host after the guest has left, in the dipole's cell, with a search for lower electronic states, in our DFT code (576 atoms): 59 s on one H100.", "HSE06 single point of carriers that the clean core traps, in the dipole's cell, with a search for lower electronic states, in our DFT code (576 atoms): 100 s on one H100.", "dielectric-dependent r²SCAN hybrid single point of the defect in the dipole's cell, with a search for lower electronic states, in our DFT code (576 atoms): 152 s on one H100.", "dielectric-dependent r²SCAN hybrid single point of the host alone in the dipole's cell, with a search for lower electronic states, in our DFT code (576 atoms): 134 s on one H100.", "r²SCAN relaxation of the host alone in the perfect supercell, with a search for lower electronic states, in our DFT code (576 atoms): 46 s on one H100.", "r²SCAN relaxation of the defect in the perfect supercell, with a search for lower electronic states, in our DFT code, 7 runs (576 atoms): 55 to 300 s each on one H100.", "HSE06 single point of the defect in the perfect supercell, with a search for lower electronic states, in our DFT code, 3 runs (576 atoms): 122 to 579 s each on one H100.", "HSE06 single point of the host alone in the perfect supercell, with a search for lower electronic states, in our DFT code (576 atoms): 96 s on one H100.", "dielectric-dependent r²SCAN hybrid single point of the defect in the perfect supercell, with a search for lower electronic states, in our DFT code (576 atoms): 153 s on one H100.", "dielectric-dependent r²SCAN hybrid single point of the host alone in the perfect supercell, with a search for lower electronic states, in our DFT code (576 atoms): 143 s on one H100."]}